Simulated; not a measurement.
{"material": "amorphous SiO₂/largely crystalline HfO₂ with an oxide layer of 50% Ba and 50% P", "family": "dipole layers between amorphous silica and largely crystalline hafnia", "design": {"dopant": "P", "codopant": "Ba", "share": 50}, "added_cations_1e14_per_cm2": {"Ba": 3.63, "P": 3.63}, "method": "Learned potentials made this structure. NEP89 quenched the two films, and PET-MAD relaxed them, and then, with every mass set to 25 u, melted the middle of the stack at 5000 K, held it at 3200 K for 4.5 ps, cooled it to 1400 K in 9 ps and then to 100 K, and relaxed it. r²SCAN at 500 eV (PAW, Γ point, dipole correction) then relaxed it for up to 12 steps, towards 0.12 eV/Å. Atoms tagged 0 stayed where the potentials put them, and those tagged 2 moved as one body. The undoped stacks' and crystalline oxides' values were calculated beforehand in the DFT code, with the same PAW files. A threshold shift is the vacuum step of a blank, which is the same stack with a layer of HfO₂, less this stack's. In trials with P alone, no chain of bonds joined the silica to the hafnia in 3 of 16 cells. The shift of such a cell is that of two separate faces with the oxide between them, and not of a bonded gate stack.", "check_against_measurements": "This method missed its check: for six elements, differences between mean shifts were 0.32 V off, where 0.25 was allowed and predicting no change gives 0.44. That supports a large change's direction, and not its size. The other quantities are unchecked. No measured shift was compared for Ba. No measured shift was compared for P.", "limits": "There is no silicon channel, gate metal or fixed charge, and the layer was put at the interface by hand. The potentials have no explicit long-range electrostatics. PET-MAD's energies favour large dipoles more than r²SCAN's do, so it probably exaggerates differences between layers. The slab's free faces can set its gap. The melt's height is fixed by an assumed volume for each oxide, which the added thickness mostly repeats.", "note": "This is one small glass. Its step scatters from glass to glass by 0.6 to 1.2 V, depending on the layer, so only the mean of many is a prediction. A state's shares are as the DFT code divides it among the atoms, and another division would give other shares.", "zero_of_the_shifts": "The blank only adds HfO₂ to HfO₂, which should shift nothing, yet its vacuum step lies 0.26 ± 0.05 V from that of the stack with no layer, for an unknown cause. So the zero of these shifts is unsure by about that much, and those from the blank were mostly more negative than the measured ones.", "threshold_shift_of_all_cells_V": {"mean": -0.84, "standard_error": 0.082, "cells": 128, "mean_from_the_stack_with_no_layer": -0.575}, "r2SCAN": {"vacuum_step_hafnia_less_silica_eV": -1.124, "slab_gap_eV": 4.145, "highest_filled_state_shares": {"O": 0.92, "Si": 0.05, "Hf": 0.0, "Ba": 0.03, "P": 0.0}, "lowest_empty_state_shares": {"O": 0.43, "Si": 0.0, "Hf": 0.51, "Ba": 0.04, "P": 0.02}, "threshold_shift_V": -0.022, "largest_force_left_eV_per_angstrom": 1.703, "dopants": {"Ba": {"effective_coordination_number": 4.54, "oxygen_bond_angstrom": 2.677, "share_of_its_oxygens_on_Si": 0.3, "share_of_its_oxygens_on_Hf": 0.5}, "P": {"effective_coordination_number": 3.91, "oxygen_bond_angstrom": 1.545, "share_of_its_oxygens_on_Si": 0.19, "share_of_its_oxygens_on_Hf": 0.5}}, "Si_O_Si_bridges": 45, "oxygens_on_one_Si": 6, "O_O_bonds": 0}, "structure_from_the_learned_potentials": {"cell_angstrom": [10.5, 10.5, 30.0], "elements": "O O O O O O O O O Si O O Si Si O Si Si Si O O O O O O O Si O O O O O Si O O O O O O O O O O Si Si Si O Si O O O Si O O O Si Si O O Si Si Si O Si O Si Si O O Si O Si Si O Hf O O Hf Hf Hf O O Hf Hf O O O O Hf O O O O Hf Hf Hf Hf Hf O O O O Hf Hf O O O Hf O Hf O O O Hf Hf O O Hf O O Hf O Hf O O O Hf Hf O O O O O O Hf O O O O O O O O O O O O Ba O P O O O O P O P O O P O O Ba Ba Ba O O", "tags": "0110111011010100010100100010011100100001110011011111110100010000010011112111221212211112112211111122211222221222112122222212122111112212221211111111111111111111111111", "positions_angstrom": [[2.528, 2.356, 7.775], [2.75, 8.029, 11.003], [9.732, 0.8, 10.526], [9.384, 2.866, 5.502], [2.751, 2.75, 12.22], [0.856, 4.528, 11.55], [9.79, 10.375, 13.007], [5.701, 1.542, 8.16], [4.067, 2.113, 10.082], [1.591, 7.908, 9.902], [9.777, 0.232, 5.772], [0.542, 6.849, 10.448], [1.121, 2.605, 8.549], [9.717, 1.222, 12.096], [4.651, 5.591, 5.232], [5.046, 5.304, 8.387], [5.757, 1.38, 6.547], [9.889, 9.859, 9.768], [10.267, 6.33, 7.588], [8.356, 2.023, 12.43], [6.161, 8.542, 7.89], [0.676, 4.146, 8.392], [4.586, 9.006, 12.553], [8.3, 8.687, 6.22], [2.06, 7.514, 8.373], [2.782, 2.344, 6.156], [2.878, 0.202, 11.358], [6.246, 7.569, 5.447], [6.214, 5.723, 7.355], [8.938, 8.887, 10.622], [0.916, 9.381, 9.829], [10.214, 5.642, 11.13], [2.756, 3.814, 5.468], [6.211, 10.37, 6.073], [6.612, 2.134, 10.548], [10.495, 1.789, 7.708], [9.468, 9.701, 8.226], [2.093, 6.323, 6.063], [4.251, 1.66, 5.934], [4.583, 9.324, 9.825], [1.46, 2.092, 10.037], [6.609, 7.95, 10.62], [6.706, 8.83, 6.393], [8.045, 3.649, 6.089], [3.753, 9.313, 11.265], [10.289, 8.407, 14.645], [3.29, 5.213, 6.051], [8.04, 8.371, 12.998], [0.342, 2.184, 12.665], [4.852, 6.653, 9.278], [2.786, 1.746, 10.933], [5.56, 4.047, 9.222], [6.999, 10.381, 11.752], [9.328, 5.982, 12.378], [1.117, 7.121, 7.102], [6.902, 1.48, 11.973], [1.428, 1.684, 5.508], [7.371, 4.934, 5.26], [9.78, 4.975, 8.354], [1.358, 3.473, 12.668], [6.162, 5.963, 5.749], [6.855, 2.518, 6.112], [9.676, 9.382, 6.656], [8.59, 4.231, 7.528], [10.389, 1.69, 6.076], [5.565, 8.124, 9.354], [3.717, 4.89, 7.581], [0.492, 8.458, 6.41], [7.587, 8.89, 11.487], [9.284, 5.123, 9.873], [5.481, 2.458, 9.465], [9.086, 9.248, 13.879], [3.495, 9.059, 24.768], [3.281, 9.343, 19.428], [0.098, 5.949, 16.697], [3.385, 2.712, 20.923], [1.746, 2.659, 24.337], [1.747, 7.908, 24.335], [2.051, 6.142, 17.07], [6.998, 6.618, 24.704], [5.031, 2.711, 19.025], [3.495, 5.244, 23.237], [5.246, 7.907, 24.336], [1.967, 2.804, 18.823], [4.895, 5.685, 18.864], [3.086, 4.548, 16.999], [7.008, 5.388, 21.096], [10.5, 10.494, 23.237], [0.062, 5.57, 21.077], [1.958, 7.76, 15.661], [10.494, 3.809, 24.761], [5.245, 9.374, 22.948], [1.635, 1.757, 20.486], [4.982, 1.427, 20.566], [5.499, 6.755, 20.689], [10.496, 9.671, 19.143], [9.184, 7.022, 17.592], [7.91, 7.706, 16.231], [10.497, 6.62, 24.704], [3.497, 1.369, 24.71], [1.747, 4.123, 22.946], [7.069, 9.462, 19.4], [1.845, 6.584, 20.701], [8.748, 9.378, 22.944], [1.748, 1.396, 22.756], [8.749, 6.649, 22.75], [8.746, 2.657, 24.33], [10.497, 9.061, 24.762], [8.832, 1.527, 20.675], [6.993, 3.807, 24.757], [5.243, 1.395, 22.75], [6.997, 1.368, 24.701], [8.794, 4.722, 20.378], [3.449, 4.035, 19.23], [5.246, 6.646, 22.752], [8.778, 0.36, 19.028], [5.244, 2.658, 24.331], [8.746, 4.126, 22.942], [8.752, 1.398, 22.748], [10.496, 5.243, 23.235], [1.749, 6.645, 22.752], [6.996, 10.491, 23.235], [10.371, 2.827, 20.68], [3.496, 3.81, 24.763], [8.592, 5.46, 18.602], [6.995, 5.243, 23.235], [3.496, 10.492, 23.241], [3.708, 7.859, 20.644], [3.36, 0.166, 21.018], [1.762, 0.187, 18.905], [3.507, 5.349, 21.054], [1.34, 8.282, 19.734], [1.749, 9.372, 22.944], [8.748, 7.91, 24.332], [6.935, 0.498, 20.944], [3.496, 6.618, 24.707], [10.496, 1.368, 24.707], [5.244, 4.124, 22.941], [6.687, 8.285, 20.909], [6.997, 9.059, 24.761], [7.863, 3.022, 19.876], [6.02, 7.719, 18.572], [8.931, 8.298, 19.125], [5.096, 10.317, 19.177], [5.373, 4.373, 13.724], [0.041, 0.167, 20.977], [4.763, 6.991, 13.858], [1.354, 4.02, 14.169], [0.888, 8.859, 15.717], [8.209, 9.911, 15.106], [1.912, 5.64, 18.974], [7.104, 9.882, 17.284], [5.313, 6.367, 16.44], [4.997, 6.845, 17.798], [5.875, 8.895, 15.29], [5.858, 3.078, 14.305], [5.883, 1.952, 13.144], [0.13, 8.713, 17.132], [7.164, 9.084, 15.978], [3.618, 7.637, 17.852], [7.276, 3.196, 14.924], [2.47, 2.294, 15.812], [9.276, 4.83, 14.398], [6.859, 2.221, 17.289], [1.35, 10.258, 15.552], [4.978, 2.44, 15.402]]}, "structure_after_r2SCAN": {"cell_angstrom": [10.5, 10.5, 30.0], "elements": "O O O O O O O O O Si O O Si Si O Si Si Si O O O O O O O Si O O O O O Si O O O O O O O O O O Si Si Si O Si O O O Si O O O Si Si O O Si Si Si O Si O Si Si O O Si O Si Si O Hf O O Hf Hf Hf O O Hf Hf O O O O Hf O O O O Hf Hf Hf Hf Hf O O O O Hf Hf O O O Hf O Hf O O O Hf Hf O O Hf O O Hf O Hf O O O Hf Hf O O O O O O Hf O O O O O O O O O O O O Ba O P O O O O P O P O O P O O Ba Ba Ba O O", "tags": "0110111011010100010100100010011100100001110011011111110100010000010011112111221212211112112211111122211222221222112122222212122111112212221211111111111111111111111111", "positions_angstrom": [[2.528, 2.356, 7.775], [2.785, 7.933, 11.033], [9.787, 0.501, 10.712], [9.384, 2.866, 5.502], [2.575, 2.664, 12.27], [0.352, 4.086, 11.752], [9.485, 10.091, 13.254], [5.701, 1.542, 8.16], [4.096, 2.096, 10.198], [1.635, 7.66, 9.946], [9.777, 0.232, 5.772], [0.94, 6.316, 10.481], [1.121, 2.605, 8.549], [9.636, 0.885, 12.28], [4.651, 5.591, 5.232], [5.046, 5.304, 8.387], [5.757, 1.38, 6.547], [9.821, 9.641, 9.801], [10.267, 6.33, 7.588], [8.322, 1.817, 12.425], [6.161, 8.542, 7.89], [0.676, 4.146, 8.392], [4.496, 8.939, 12.592], [8.3, 8.687, 6.22], [2.06, 7.514, 8.373], [2.782, 2.344, 6.156], [2.801, 0.148, 11.356], [6.246, 7.569, 5.447], [6.214, 5.723, 7.355], [8.786, 8.64, 10.49], [0.772, 9.019, 9.988], [10.193, 5.505, 11.149], [2.756, 3.814, 5.468], [6.211, 10.37, 6.073], [6.687, 2.126, 10.464], [10.495, 1.789, 7.708], [9.468, 9.701, 8.226], [2.093, 6.323, 6.063], [4.251, 1.66, 5.934], [4.508, 9.321, 9.81], [1.436, 2.049, 10.027], [6.441, 7.779, 10.528], [6.706, 8.83, 6.393], [8.045, 3.649, 6.089], [3.723, 9.276, 11.28], [9.935, 7.807, 14.447], [3.29, 5.213, 6.051], [7.752, 8.123, 12.824], [0.332, 1.73, 12.96], [4.696, 6.664, 9.189], [2.746, 1.701, 10.942], [5.514, 4.051, 9.258], [6.96, 10.243, 11.505], [9.375, 6.15, 12.301], [1.117, 7.121, 7.102], [6.885, 1.316, 11.826], [1.428, 1.684, 5.508], [7.371, 4.934, 5.26], [9.78, 4.975, 8.354], [1.121, 3.185, 12.819], [6.162, 5.963, 5.749], [6.855, 2.518, 6.112], [9.676, 9.382, 6.656], [8.59, 4.231, 7.528], [10.389, 1.69, 6.076], [5.448, 8.108, 9.283], [3.717, 4.89, 7.581], [0.492, 8.458, 6.41], [7.437, 8.7, 11.356], [9.249, 5.125, 9.858], [5.473, 2.452, 9.469], [8.777, 8.781, 13.867], [2.644, 7.96, 24.459], [2.394, 8.282, 19.221], [-0.556, 4.896, 16.181], [2.598, 1.595, 20.6], [0.895, 1.559, 24.029], [0.896, 6.808, 24.026], [1.442, 4.748, 16.325], [6.147, 5.519, 24.395], [4.185, 1.581, 18.656], [2.644, 4.144, 22.928], [4.395, 6.807, 24.027], [0.886, 2.004, 18.783], [3.912, 4.798, 18.499], [2.285, 3.038, 16.765], [6.152, 4.266, 20.781], [9.648, 9.395, 22.928], [-0.74, 4.484, 20.734], [1.425, 6.696, 15.352], [9.643, 2.71, 24.452], [4.394, 8.275, 22.639], [0.769, 0.756, 20.276], [4.165, 0.322, 20.242], [4.596, 5.596, 20.391], [9.703, 8.668, 18.89], [8.689, 5.911, 17.355], [7.501, 6.762, 15.988], [9.646, 5.52, 24.395], [2.646, 0.27, 24.401], [0.896, 3.024, 22.637], [6.225, 8.346, 19.041], [1.022, 5.457, 20.282], [7.897, 8.278, 22.635], [0.897, 0.297, 22.447], [7.898, 5.549, 22.441], [7.895, 1.557, 24.022], [9.646, 7.962, 24.453], [7.952, 0.429, 20.387], [6.142, 2.708, 24.448], [4.392, 0.296, 22.441], [6.146, 0.268, 24.392], [8.003, 3.58, 20.143], [2.61, 2.926, 18.871], [4.395, 5.546, 22.443], [7.98, -0.666, 18.7], [4.393, 1.558, 24.022], [7.894, 3.027, 22.634], [7.901, 0.299, 22.439], [9.644, 4.143, 22.927], [0.898, 5.546, 22.443], [6.145, 9.392, 22.926], [9.411, 1.799, 20.529], [2.645, 2.711, 24.454], [8.055, 4.375, 18.356], [6.144, 4.144, 22.926], [2.645, 9.393, 22.932], [2.856, 6.747, 20.385], [2.578, -0.906, 20.804], [0.931, -0.754, 18.733], [2.646, 4.226, 20.713], [0.465, 7.291, 19.627], [0.898, 8.272, 22.635], [7.896, 6.81, 24.023], [6.115, -0.652, 20.652], [2.645, 5.519, 24.398], [9.645, 0.269, 24.398], [4.393, 3.025, 22.632], [5.79, 7.116, 20.47], [6.146, 7.96, 24.452], [6.975, 1.93, 19.577], [5.377, 6.606, 17.902], [8.182, 7.265, 18.768], [4.272, 9.192, 18.917], [5.625, 4.097, 13.642], [-0.841, -0.872, 20.722], [4.0, 6.516, 13.484], [1.214, 3.803, 14.286], [0.514, 7.881, 15.61], [7.8, 9.114, 15.15], [1.22, 4.82, 18.379], [6.312, 8.889, 16.982], [3.739, 5.373, 16.08], [4.009, 5.998, 17.464], [5.58, 7.8, 14.847], [5.732, 2.681, 14.181], [5.741, 1.66, 12.917], [-0.335, 7.66, 16.936], [6.706, 8.108, 15.744], [2.887, 7.067, 17.707], [7.067, 2.464, 14.934], [2.307, 1.084, 15.181], [8.433, 4.579, 13.942], [6.314, 1.414, 17.146], [1.186, 9.208, 15.62], [4.614, 2.126, 15.052]]}, "run_times": ["melt and quench of 2 cells with the learned potential PET-MAD, 64 runs (166 atoms): 2,567 to 7,205 s each on 4 vCPUs (AMD EPYC, Intel Xeon).", "r²SCAN relaxation, 128 runs (166 atoms): 124 to 1,775 s each on 16 vCPUs (AMD EPYC, Intel Xeon).", "HSE06 single point, 4 runs (166 atoms): 391 to 830 s each on 16 vCPUs (AMD EPYC)."]}